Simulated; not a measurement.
{"property": "XPS core-level shifts at a defect", "host": "zinc-blende GaP", "formula": "GaP", "space_group": "F-43m", "defect": "N on a site of P next to Si on a site of Ga", "symbol": "N_P–Si_Ga(-1)", "charge": -1, "series": ["Core-level shifts of N in zinc-blende GaP", "Core-level shifts of Si in zinc-blende GaP", "Core-level shifts of the host's atoms around a guest on a site of P next to Si on a site of Ga in zinc-blende GaP"], "method": "Every value is calculated by DFT, and not measured, in the plane-wave PAW program VASP 6.6.1. The cell has 216 sites, on a lattice from r²SCAN in our DFT code, with one mean-value k-point, a cutoff of 410 eV, a finer grid for the density than usual and the PAW files Ga_GW, N, P_GW and Si_GW. The Ga that gets a hole has Ga_d_GW instead, whose d shell is in the valence, both with the hole and without, but not in the relaxation or the table of atoms. The start is the lowest state of this charge in an earlier search of many sites, shapes and spins, in r²SCAN and HSE06. Its relaxation is in the meta-GGA r²SCAN, as a closed shell. That state's bonds, charges and core levels are used to choose at most three atoms, within 5.5 Å of the defect. On that structure, r²SCAN, the screened hybrid HSE06 and the GGA PBEsol give each one's binding energy as the difference of two total energies (ΔSCF), without and with a whole core hole. Its electron leaves the cell, the valence electrons relax, and the atoms and the other core electrons are held. The hole has no spin, and there is no spin–orbit coupling. Such an energy holds a constant of the PAW file, so only its shift is given, from a reference in the same supercell. Our own code aligns each cell with the perfect one by its far atoms' core levels, and takes out the potential of a charged defect's images, as Kumagai and Oba's point charges (Phys. Rev. B 89, 195205) in the crystal's calculated static permittivity. Bader charges are from critic2, with the smooth valence density summed in the whole density's basins, so they can differ from all-electron ones. The warm-ups start from neutral atoms' density, which in a charged cell draws a harmless warning from VASP's mixer (BRMIX).", "definitions": "A positive shift is to a higher binding energy. It's that between two peaks of one sample, with one Fermi level, in the limit of few defects. A defect that moves the Fermi level also moves all the peaks together, which isn't counted. A charged defect's own potential is counted, with no screening by free carriers or by a nearby defect of the other sign. The initial-state part is from the Kohn–Sham core level in the ground state, and the screening part is the rest, which is negative where the electrons screen the hole better than at the reference. The final state is the one that an SCF with a closed shell reached, and there are no satellites, widths or intensities. Few atoms lie beside a dilute defect, so a shift doesn't show that its peak could be seen. A small v is a vacancy.", "lab_check": "This method missed its lab check, whose mark was a mean miss of 25%. On 36 shifts of a host's atom with one or two known bonds changed, r²SCAN's mean miss was 0.63 eV, or 56% of the measured shifts' mean size (59% in HSE06 and 52% in PBEsol). Of the 34 that were measured at 0.3 eV or more, it gave 33 the right sign and 1 almost no shift, but it gave the smaller shift of Si–H in silicon the wrong sign. All are lines of O, C, Si, Ge or As, so no metal's line was checked, and none was measured at a lone defect in a bulk crystal. They are of the same bond at a surface, at an interface or in a film, where its strain, screening and charge differ. Our shift was too large in 13 of the 14 where our defect was charged (mostly O–H), and too small in 15 of the 22 where it was neutral. On 6 shifts between two forms of a guest, mostly in heavily doped or implanted samples, r²SCAN's mean miss was 2.55 eV (89%), with every sign right. Most of that miss is from two shifts in SiO₂ between forms of opposite charge, which it made about 2.5 times too large.", "known_error": "In our tests in r²SCAN, a cell about twice as large moved 35 shifts at 16 charged defects by a mean 0.02 eV (1.5% of their mean size) and at most 0.08, and 12 shifts at 6 neutral ones by a mean 0.04 eV (6%) and at most 0.15, at a deep defect in silicon. A cutoff of 600 eV with harder PAW files for the light elements moved 20 shifts by a mean 0.01 eV (0.7%). Like atoms' core levels in the perfect cells differ by up to 0.04 eV, and mostly by under 0.01, so a shift of under 0.1 eV means little. Searching 61 defects again, with three times the random moves, found a lower state at 7 of their 183 stable charges (4%).", "notes": ["With one k-point, atoms that should be alike beside a deep defect in silicon can differ in their places and shifts, and the most shifted of them is the one given. This host has shown the same error.", "In our tests on a few gas molecules, the frozen core of this PAW file for Si made Si 2p shifts about 10% larger than all-electron ΔSCF's in PySCF with bonds to F or Cl, and about 20% with bonds to O."], "lines": [{"line": "N 1s", "atom": "N1", "which": "the defect's own N", "neighbours_in_r²SCAN": "1 Si at 1.72 Å and 2 Ga at 1.95 Å", "Bader_charge_in_r²SCAN_e": -1.74, "against": "the line of N_P(0) in the same crystal", "shift_eV": {"r²SCAN": -1.33, "HSE06": -1.4, "PBEsol": -1.25}, "agreement_between_methods": "The three methods agree on the sign. They span 0.15 eV, or 11% of their mean size.", "parts_in_r²SCAN_eV": {"initial_state": -1.61, "screening": 0.28}, "alignment_and_images_included_in_r²SCAN_eV": -0.2, "reference_sites_in_r²SCAN": [{"neighbours": "4 Ga at 2.05 to 2.06 Å", "Bader_charge_e": -1.36}]}, {"line": "Si 2p", "atom": "Si2", "which": "the defect's own Si", "neighbours_in_r²SCAN": "1 N at 1.72 Å, 2 P at 2.41 Å and 1 Ga at 2.48 Å", "Bader_charge_in_r²SCAN_e": 1.55, "against": "the line of Si_Ga(+1) in the same crystal", "shift_eV": {"r²SCAN": -1.21, "HSE06": -1.19, "PBEsol": -1.1}, "agreement_between_methods": "The three methods agree on the sign. They span 0.11 eV, or 9% of their mean size.", "parts_in_r²SCAN_eV": {"initial_state": -1.22, "screening": 0.01}, "alignment_and_images_included_in_r²SCAN_eV": -0.45, "reference_sites_in_r²SCAN": [{"neighbours": "4 P at 2.28 Å", "Bader_charge_e": 1.95}]}, {"line": "Ga 2p", "atom": "Ga3", "which": "the Ga whose bonds the defect changes most, or one of several such, which is on or near a site of its own, 2.0 Å from the nearest part of the defect", "neighbours_in_r²SCAN": "1 N at 1.95 Å and 3 P at 2.35 to 2.42 Å", "Bader_charge_in_r²SCAN_e": 1.01, "against": "the line of Ga in the perfect crystal", "shift_eV": {"r²SCAN": -0.22, "HSE06": -0.22, "PBEsol": -0.21}, "agreement_between_methods": "The three methods agree on the sign. They span 0.01 eV, or 5% of their mean size.", "parts_in_r²SCAN_eV": {"initial_state": -0.36, "screening": 0.14}, "alignment_and_images_included_in_r²SCAN_eV": -0.24, "reference_sites_in_r²SCAN": [{"neighbours": "4 P at 2.36 Å", "Bader_charge_e": 0.8}]}], "structure_in_r²SCAN": {"shape": "One N lies 0.62 Å from a 4-fold site of P, with 1 Si at 1.72 Å and 2 Ga at 1.95 Å. One Si lies between the sites, with 1 N at 1.72 Å, 2 P at 2.41 Å and 1 Ga at 2.48 Å. A 4-fold site of Ga is empty, 2.29 Å from the N and 1.18 Å from the Si. Those two atoms are 1.72 Å apart.", "largest_force_eV_per_Å": 0.03, "triplet_above_the_closed_shell_at_this_structure_and_k_point_eV": 1.79, "references": {"N_P(0)": "One N lies on a 4-fold site of P, with 4 Ga at 2.05 to 2.06 Å.", "Si_Ga(+1)": "One Si lies on a 4-fold site of Ga, with 4 P at 2.28 Å."}, "primitive_cell_Å": ["2.7260 -2.7260 0.0000", "-2.7260 0.0000 -2.7260", "2.7260 2.7260 0.0000"], "supercell_matrix": [[-3, -6, -3], [-3, 0, 3], [-3, 0, -3]], "nearest_image_Å": 16.4}, "run_times": ["r²SCAN relaxation in VASP, with core levels and a triplet's single point, 3 runs (216 atoms): 640 to 1,829 s each on 16 vCPUs (AMD EPYC).", "r²SCAN relaxation of the perfect cell in VASP, with core levels (216 atoms): 505 s on 16 vCPUs (AMD EPYC).", "r²SCAN single point in VASP, and its Bader charges in critic2, 4 runs (216 atoms): 766 to 1,510 s each on 16 vCPUs (AMD EPYC).", "r²SCAN single points without a core hole and with each, in VASP, from a semilocal warm-up, 6 runs (216 atoms): 692 to 1,257 s each on 16 vCPUs (AMD EPYC, Intel Xeon).", "HSE06 single point without a core hole, in VASP, from a semilocal warm-up, 6 runs (216 atoms): 1,458 to 2,144 s each on 16 vCPUs (AMD EPYC).", "HSE06 single point with a core hole, in VASP, from a semilocal warm-up, 7 runs (216 atoms): 1,297 to 2,580 s each on 16 vCPUs (AMD EPYC, Intel Xeon).", "PBEsol single points without a core hole and with each, in VASP, from a semilocal warm-up, 6 runs (216 atoms): 366 to 723 s each on 16 vCPUs (AMD EPYC).", "PBEsol single point without a core hole, in VASP, from a semilocal warm-up (216 atoms): 176 s on 16 vCPUs (Intel Xeon)."]}